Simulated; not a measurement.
{"formula": "AgPd(IO3)3", "space_group": "P-1", "property": "relaxed structure and ground state", "method": {"name": "r²SCAN", "program": "VASP 6.6.1", "in_general": "The crystal is relaxed with density functional theory in VASP, a plane-wave PAW code, using r²SCAN, a meta-GGA functional, with spin. DFT starts from a learned potential's guess (PET-MAD or PET-OMat) where that lies near the starting structure, and from the starting structure too where the guess goes far. A few collinear magnetic orders are tried wherever a moment survives, and the relaxation keeps the starting symmetry unless such an order lowers it. All this is at 0 K, for perfectly ordered crystals, without zero-point energy, spin–orbit coupling, a Hubbard U or long-range dispersion forces. VASP gives the energies, forces and stresses, and our own optimiser moves the atoms and the cell, with the stress corrected for the finite cutoff."}, "values": {"volume_Å3_per_atom": 15.7, "density_g_per_cm3": 5.58, "formation_energy_eV_per_atom": -0.339, "cohesive_energy_eV_per_atom": 2.91, "band_gap_eV": 1.87, "least_direct_gap_eV": 1.93, "magnetic_order": "none"}, "structure": {"cell": {"a": 7.341, "b": 8.085, "c": 8.552, "alpha": 63, "beta": 76.5, "gamma": 82.6}, "sites": [["Ag", "2i", 0.3099, 0.1637, 0.1645], ["Pd", "1a", 0, 0, 0], ["Pd", "1b", 0, 0, 0.5], ["I", "2i", 0.2561, 0.6438, 0.765], ["I", "2i", 0.2819, 0.2057, 0.5987], ["I", "2i", 0.3051, 0.7109, 0.2141], ["O", "2i", 0.0821, 0.2218, 0.7697], ["O", "2i", 0.1041, 0.8598, 0.725], ["O", "2i", 0.1362, 0.2276, 0.4397], ["O", "2i", 0.2175, 0.5603, 0.0022], ["O", "2i", 0.274, 0.9309, 0.0133], ["O", "2i", 0.325, 0.4465, 0.506], ["O", "2i", 0.3331, 0.8278, 0.3443], ["O", "2i", 0.4497, 0.3292, 0.8653], ["O", "2i", 0.4762, 0.7629, 0.6878]], "relaxed_in": "r²SCAN", "starting_structure": "a measured one from the Crystallography Open Database", "before_relaxation": {"space_group": "P-1", "cell": {"a": 7.315, "b": 7.991, "c": 8.575, "alpha": 63.75, "beta": 76.59, "gamma": 82.27}, "sites": [["Ag", "2i", 0.3167, 0.1786, 0.1575], ["Pd", "1a", 0, 0, 0], ["Pd", "1b", 0, 0, 0.5], ["I", "2i", 0.2465, 0.644, 0.768], ["I", "2i", 0.2798, 0.2091, 0.603], ["I", "2i", 0.3058, 0.7156, 0.2144], ["O", "2i", 0.0791, 0.2238, 0.7721], ["O", "2i", 0.0894, 0.8586, 0.731], ["O", "2i", 0.1405, 0.2263, 0.4422], ["O", "2i", 0.2136, 0.5601, 0.0035], ["O", "2i", 0.2738, 0.9311, 0.0134], ["O", "2i", 0.3214, 0.4513, 0.5092], ["O", "2i", 0.325, 0.8335, 0.3455], ["O", "2i", 0.4461, 0.3266, 0.8576], ["O", "2i", 0.4625, 0.7641, 0.6871]]}}, "measured": ["Measured at 173 K: a = 7.315 Å, b = 7.991 Å, c = 8.575 Å, α = 63.75°, β = 76.59° and γ = 82.27° (Sun et al., Inorganic Chemistry, 2010; COD 4316839). The relaxed volume is 0.6% larger. In the measured cell, the relaxed fractional coordinates put every atom within 0.12 Å of its measured place."], "notes_on_the_results": {"notes": ["Relaxed AgPd(IO₃)₃: space group P-1, 28 atoms in the primitive cell, 15.70 Å³ per atom, 5.58 g/cm³", "Neighbours: Ag has 7 O at 2.33 to 2.97 Å and 1 Pd at 3.07 Å [1 more O at 3.24 Å]. Pd1 has 4 O (2 at 1.99 and 2 at 2.03 Å) [PdO₄ square]. Pd2 has 4 O at 2.01 Å and 2 Ag at 3.07 Å [PdO₄ square]. I1 and I2 have 3 O at 1.78 to 1.88 Å [IO₃ trigonal pyramid]. I3 has 4 O (2 at 1.81, 1 at 1.86 and 1 at 2.46 Å) [IO₃ trigonal pyramid]. O1 has 1 I at 1.85 Å and 1 Pd at 1.99 Å (I–O–Pd 121°). O2 and O5 have 1 I at 1.86 to 1.88 Å, 1 Pd at 2.01 to 2.03 Å (I–O–Pd 113 to 122°) and 1 Ag at 2.79 to 2.97 Å. O3 has 1 I at 1.85 Å, 1 Pd at 2.01 Å (I–O–Pd 116°) and 1 Ag at 2.64 Å. O4 has 1 I at 1.79 Å and 1 Ag at 2.92 Å (I–O–Ag 109°). O6 has 2 I at 1.78 and 2.46 Å (133° apart). O7, O8 and O9 have 1 I at 1.81 to 1.82 Å and 1 Ag at 2.33 to 2.50 Å (I–O–Ag 109 to 135°).", "The strongest bonds, judged by their lengths, form a three-dimensional network, which would be layers without the I–O bonds of 2.46 Å or more.", "Formation energy: −0.339 eV per atom, from fcc Ag (space group Fm-3m), fcc Pd (space group Fm-3m, ferromagnetic in r²SCAN, unlike the real metal; the moments lower it by about 10 meV per atom), solid I₂ (space group Cmce) and O₂ molecules.", "Magnetism: no moments survive from a start with parallel spins.", "Band gap (r²SCAN): 1.87 eV, indirect, from the zone-boundary point k = (0, 0.5, 0) to the zone-boundary point k = (0.5, 0, 0.5). The least direct gap is 1.93 eV, at the zone-boundary point k = (0.5, 0, 0.5). Here k is in the reciprocal axes of the conventional cell."]}, "run_times": {"this_calculation": ["The learned potential PET-MAD, first guess at the structure, which DFT may not use (28 atoms): 18 s on 4 vCPUs (Intel Xeon).", "VASP, r²SCAN single point, 2 runs (28 atoms): 5.0 min (12 k-points, spin-polarised, light settings) and 16 min (60 k-points) on 16 vCPUs (AMD EPYC).", "The learned potential PET-OMat, finite-difference Hessian to precondition DFT's relaxation (28 atoms): 14 s on 4 vCPUs (Intel Xeon).", "VASP, r²SCAN relaxation (28 atoms, 12 k-points, 5 steps): 11 min on 16 vCPUs (AMD EPYC).", "VASP, r²SCAN single point with band energies (28 atoms, 3×3×3 k-mesh, bands at 199 k-points): 50 min on 16 vCPUs (AMD EPYC).", "Together these used 22 vCPU-hours."]}}